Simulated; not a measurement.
{"formula": "MnPa2MoO8", "space_group": "I-4m2", "property": "band gap", "method": {"name": "HSE06, without phonons or spin–orbit coupling", "program": "dft", "known_error": "In our tests on 44 magnetic insulators of 3d metals, HSE06 missed the measured gap, mostly an edge of absorption, by 0.7 eV on average, and was usually too wide."}, "notes": ["The least direct gap is taken within one spin.", "Spin–orbit coupling, which is left out, may narrow this gap, as it does those of UO₃'s forms by 0.4 to 1.0 eV (Wei et al., 2025).", "Without it, HSE06's gaps for four of those are 0.3 to 1.3 eV wider than the measured ones.", "HSE06's band edges were sought on its k-mesh, at points where the ground state's bands lie at or near their edges, and where its own levels pointed to a narrower gap. So a place that symmetry doesn't fix is usually taken from those bands, and is only rough.", "Excitations within a partly filled d shell can absorb light far below this gap.", "An atomic sphere holds only a third to three quarters of a 4d or 5d ion's spin.", "Coordinates of k are in the reciprocal axes of the conventional cell.", "The remaining notes are on the crystal's structure and ground state.", "Few compounds of Pa have been made, so a missing competing phase is likelier than usual.", "The gap in r²SCAN+U may be too narrow, but a U on Mo or W can also open a gap in a crystal that is really a metal.", "r²SCAN+U can choose the wrong magnetic order, or give one to a crystal that really has none."], "caution": "Some of these results are doubtful; see the notes after them.", "values": {"band_gap_eV": 3.13, "gap_type": "indirect", "valence_top_at": "zone-boundary point k = (0, 0, 1)", "conduction_bottom_at": "near k = (0.47, 0, 0.1)", "least_direct_gap_eV": 3.29, "least_direct_gap_at": "zone-boundary point k = (0.5, 0, 0.5)", "band_gap_with_spin_orbit_eV": null, "sizes_of_the_largest_moments_within_atomic_spheres_μB": {"Mn": 4.39, "Mo": 1.3}}, "structure": {"cell": {"a": 5.195, "c": 10.54}, "sites": [["Mn", "2a", 0, 0, 0], ["Pa", "2b", 0, 0, 0.5], ["Pa", "2c", 0, 0.5, 0.25], ["Mo", "2d", 0, 0.5, 0.75], ["O", "16j", 0.2408, 0.254, 0.6295]], "relaxed_in": "r²SCAN+U (U = 1.7 eV on Mn and 2.7 eV on Mo)", "starting_structure": "a calculated one from the Alexandria database"}, "ground_state": {"method": "r²SCAN+U", "program": "dft", "energy_above_hull_meV_per_atom": 54, "band_gap_eV": 2.08, "band_gap_with_spin_orbit_eV": 2.02, "magnetic_order": "ferrimagnetic"}, "notes_on_the_results": {"notes": ["Both edges belong to the majority spin.", "HSE06 can hold up moments and open a false gap in a compound of a 4d or 5d metal that is really a metal, as many ruthenates and molybdates are.", "HSE06 with spin–orbit coupling isn't set up here for magnets. The change that the coupling makes in r²SCAN+U would leave a gap of 3.07 eV, but what it does to this partly filled shell there needn't hold in HSE06."]}, "run_times": {"this_property": ["HSE06 single point with band energies (12 atoms, 75 k-points, bands at 7 k-points, spin-polarised): 4.5 min on 16 vCPUs (Intel Xeon)."]}}